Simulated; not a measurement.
{"material": "Bi(0001) on ScN(001) (rock salt structure)", "family": "metal films on covalent crystals", "design": {"metal": "Bi(0001)", "substrate": "ScN(001)"}, "interface": "Bi(0001) on ScN(001) (rock salt structure)", "metal_structure": "α-arsenic", "model": "A clean film on a clean face, at 0 K. It is strained to a common cell with at least six of its atoms to a layer, and never to a smaller one or a multiple of that, even where the two lattices match, so it usually meets the face at many different sites. The work of adhesion is the work to part them, or twice the metal's surface energy if that is less. The contact angle follows from it by the Young–Dupré equation.", "method": "r²SCAN+rVV10 with PAW, in the DFT code. The learned potential PET-MAD searched for the face's reconstruction and the film's placing, and DFT relaxed the lowest that it found, with the ceramic's lower half held and the film's outer layers rigid. There is no dipole correction. Each material's crystal, the ceramic's surface energy and the metal's were calculated once beforehand, and aren't among this design's timed runs. The crystals are from the DFT code, and a surface energy whose method isn't given above is from the DFT code.", "check_against_measurements": {"summary": "This method failed its check. The work of adhesion was compared with published wetting, mostly read at second hand. Nearly all is of liquid drops, whose works were divided by 0.78, the median ratio of the liquids' measured tensions to the calculated surface energies. On 27 pairs, changes were 0.65 J/m² off, where 0.45 was allowed and predicting none gives 0.61, and the values were 0.7 J/m² too high on average, perhaps because the measured faces were oxidised. Changes of metal on one crystal were 0.44 off, against 0.70, and changes of crystal 0.92, against 0.36. The angle was not scored, and the height and the barrier are unchecked. Only six of the listed crystals were compared, and no film of Sb, Bi or a compound.", "properties": {}}, "warnings": ["A barrier below about 1 eV may be no barrier at all, since r²SCAN's Fermi level stops near its own conduction edge, which lies up to 0.8 eV below HSE06's.", "There is no spin–orbit coupling, which weakens the bonds of metallic bismuth, and lowers the conduction edge of a compound of lead or bismuth."], "caution": "Some of these results are doubtful; see the notes after them.", "work_of_adhesion_J_per_m2": 0.45, "work_to_part_J_per_m2": 0.45, "work_to_part_before_sides_relax_J_per_m2": 0.47, "work_to_part_by_PET_MAD_J_per_m2": 0.33, "given_back_as_sides_relax_J_per_m2": {"film": 0.0, "ceramic": 0.01}, "contact_angle_degrees": 62, "metal_surface_energy_J_per_m2": 0.31, "ceramic_surface_energy_mean_of_both_faces_J_per_m2": 1.58, "first_layer_above_highest_ceramic_atom_angstrom": 3.15, "first_layer_to_nearest_ceramic_atom": {"Bi–Sc": {"least_angstrom": 3.26, "mean_angstrom": 3.4, "film_atoms": 7, "film_atoms_near_the_least": 7, "near_means_within_angstrom": 0.35}, "Bi–N": {"least_angstrom": 3.12, "mean_angstrom": 3.43, "film_atoms": 7, "film_atoms_near_the_least": 5, "near_means_within_angstrom": 0.35}}, "in_the_top_angstrom_of_a_cell_of_the_bare_face": "1 N and 1 Sc", "area_angstrom2": 120.9, "film_principal_strains": [0.0301, -0.0525], "angle_as_laid_between_film_shortest_in_plane_bond_and_face_shortest_repeat_degrees": 11.3, "k_mesh": [6, 1, 1], "electron_barrier_with_HSE06_edges_eV": 0.33, "ceramic_HSE06_gap_on_its_mesh_eV": 0.9, "barrier_range_over_the_middle_atoms_eV": 0.21, "barrier_definition": "The bulk's HSE06 conduction edge, lined up on the electrostatic potential at the slab's middle atoms, less the slab's r²SCAN+rVV10 Fermi level. The range is the span of those atoms' line-ups. That span is between single sites of a thin, relaxed slab, and isn't the mean's error. In 173 test designs the innermost atoms alone moved the mean by at most about 0.25 eV.", "crystals": ["ScN is indexed in Fm-3m, with a = 4.489 Å, as DFT relaxed it. It started from the Crystallography Open Database's entry 1539297, which PET-MAD relaxed first.", "Bi is indexed in R-3m, with a = 4.521 Å, c = 12.034 Å, as DFT relaxed it. It started from the Crystallography Open Database's entry 9009658, which PET-MAD relaxed first."], "structure_relaxed_by_PET_MAD": {"cell_angstrom": [[3.174, 3.174, 0.0], [-19.046, 19.046, 0.0], [0.0, 0.0, 30.995]], "elements": ["Sc", "Sc", "Sc", "Sc", "Sc", "Sc", "Sc", "Sc", "Sc", "Sc", "Sc", "Sc", "N", "N", "N", "N", "N", "N", "N", "N", "N", "N", "N", "N", "Sc", "Sc", "Sc", "Sc", "Sc", "Sc", "Sc", "Sc", "Sc", "Sc", "Sc", "Sc", "N", "N", "N", "N", "N", "N", "N", "N", "N", "N", "N", "N", "Sc", "Sc", "Sc", "Sc", "Sc", "Sc", "Sc", "Sc", "Sc", "Sc", "Sc", "Sc", "N", "N", "N", "N", "N", "N", "N", "N", "N", "N", "N", "N", "Sc", "Sc", "Sc", "Sc", "Sc", "Sc", "Sc", "Sc", "Sc", "Sc", "Sc", "Sc", "N", "N", "N", "N", "N", "N", "N", "N", "N", "N", "N", "N", "Bi", "Bi", "Bi", "Bi", "Bi", "Bi", "Bi", "Bi", "Bi", "Bi", "Bi", "Bi", "Bi", "Bi", "Bi", "Bi", "Bi", "Bi", "Bi", "Bi", "Bi", "Bi", "Bi", "Bi", "Bi", "Bi", "Bi", "Bi", "Bi", "Bi", "Bi", "Bi", "Bi", "Bi", "Bi", "Bi", "Bi", "Bi", "Bi", "Bi", "Bi", "Bi"], "positions_angstrom": [[-14.284, 17.459, 5.506], [-17.459, 17.459, 5.506], [-11.11, 14.284, 5.506], [-14.284, 14.284, 5.506], [-7.936, 11.11, 5.506], [-11.11, 11.11, 5.506], [-4.761, 7.936, 5.506], [-7.936, 7.936, 5.506], [-1.587, 4.761, 5.506], [-4.761, 4.761, 5.506], [1.587, 1.587, 5.506], [-1.587, 1.587, 5.506], [-15.872, 15.872, 5.5], [-15.872, 19.046, 5.5], [-12.698, 12.698, 5.5], [-12.698, 15.872, 5.5], [-9.523, 9.523, 5.5], [-9.523, 12.698, 5.5], [-6.349, 6.349, 5.5], [-6.349, 9.523, 5.5], [-3.174, 3.175, 5.5], [-3.174, 6.349, 5.5], [-0.0, 0.0, 5.5], [-0.0, 3.175, 5.5], [-15.872, 15.872, 7.69], [-15.872, 19.046, 7.69], [-12.697, 12.697, 7.69], [-12.697, 15.872, 7.69], [-9.523, 9.523, 7.69], [-9.523, 12.697, 7.69], [-6.349, 6.349, 7.69], [-6.349, 9.523, 7.69], [-3.174, 3.174, 7.69], [-3.174, 6.349, 7.69], [0.0, 0.0, 7.69], [0.0, 3.174, 7.69], [-14.284, 17.459, 7.69], [-17.459, 17.459, 7.69], [-11.11, 14.285, 7.69], [-14.284, 14.285, 7.69], [-7.936, 11.11, 7.69], [-11.11, 11.11, 7.69], [-4.762, 7.936, 7.69], [-7.936, 7.936, 7.69], [-1.587, 4.762, 7.69], [-4.762, 4.762, 7.69], [1.587, 1.587, 7.69], [-1.587, 1.587, 7.69], [-14.291, 17.462, 9.946], [-17.459, 17.457, 9.949], [-11.108, 14.283, 9.937], [-14.29, 14.288, 9.938], [-7.935, 11.112, 9.952], [-11.106, 11.108, 9.95], [-4.763, 7.937, 9.94], [-7.94, 7.941, 9.948], [-1.585, 4.762, 9.945], [-4.76, 4.761, 9.94], [1.588, 1.586, 9.947], [-1.585, 1.589, 9.944], [-15.875, 15.87, 9.95], [-15.875, 19.045, 9.951], [-12.696, 12.697, 9.942], [-12.701, 15.876, 9.944], [-9.523, 9.526, 9.953], [-9.522, 12.699, 9.956], [-6.352, 6.35, 9.945], [-6.348, 9.526, 9.954], [-3.173, 3.178, 9.951], [-3.173, 6.346, 9.945], [0.001, 0.0, 9.952], [0.003, 3.18, 9.948], [-15.872, 15.866, 12.154], [-15.875, 19.043, 12.158], [-12.704, 12.702, 12.122], [-12.703, 15.872, 12.116], [-9.52, 9.523, 12.169], [-9.523, 12.698, 12.146], [-6.349, 6.346, 12.122], [-6.345, 9.521, 12.146], [-3.172, 3.176, 12.136], [-3.176, 6.349, 12.136], [-0.001, -0.002, 12.137], [0.003, 3.176, 12.146], [-14.293, 17.453, 12.125], [-17.471, 17.447, 12.125], [-11.12, 14.299, 12.096], [-14.275, 14.282, 12.108], [-7.933, 11.117, 12.132], [-11.119, 11.12, 12.133], [-4.761, 7.922, 12.107], [-7.931, 7.94, 12.126], [-1.58, 4.77, 12.124], [-4.779, 4.762, 12.108], [1.583, 1.594, 12.123], [-1.574, 1.606, 12.112], [-13.553, 22.052, 15.456], [-12.325, 17.992, 15.484], [-7.685, 16.99, 15.403], [-6.387, 12.902, 15.521], [-1.895, 12.108, 15.511], [-0.5, 7.915, 15.443], [-18.25, 22.897, 15.474], [-16.138, 21.36, 17.043], [-11.633, 20.418, 17.147], [-10.26, 16.316, 17.0], [-5.757, 15.385, 17.116], [-4.383, 11.344, 17.184], [0.123, 10.404, 17.042], [-17.586, 25.347, 17.12], [-15.293, 23.922, 19.871], [-13.933, 19.841, 19.871], [-9.398, 18.934, 19.871], [-8.038, 14.852, 19.871], [-3.503, 13.946, 19.871], [-2.143, 9.864, 19.871], [-0.782, 5.783, 19.871], [-13.328, 22.259, 21.484], [-11.968, 18.178, 21.484], [-7.433, 17.271, 21.484], [-6.073, 13.19, 21.484], [-1.538, 12.283, 21.484], [-0.178, 8.202, 21.484], [-17.863, 23.166, 21.484], [-15.898, 21.504, 23.882], [-11.363, 20.596, 23.882], [-10.003, 16.515, 23.882], [-5.468, 15.608, 23.882], [-4.108, 11.527, 23.882], [0.427, 10.62, 23.882], [-17.258, 25.585, 23.882], [-15.293, 23.922, 25.495], [-13.933, 19.841, 25.495], [-9.398, 18.934, 25.495], [-8.038, 14.852, 25.495], [-3.503, 13.946, 25.495], [-2.143, 9.864, 25.495], [-0.782, 5.783, 25.495]]}, "structure_relaxed_by_DFT": {"cell_angstrom": [[3.174, 3.174, 0.0], [-19.046, 19.046, 0.0], [0.0, 0.0, 30.995]], "elements": ["Sc", "Sc", "Sc", "Sc", "Sc", "Sc", "Sc", "Sc", "Sc", "Sc", "Sc", "Sc", "N", "N", "N", "N", "N", "N", "N", "N", "N", "N", "N", "N", "Sc", "Sc", "Sc", "Sc", "Sc", "Sc", "Sc", "Sc", "Sc", "Sc", "Sc", "Sc", "N", "N", "N", "N", "N", "N", "N", "N", "N", "N", "N", "N", "Sc", "Sc", "Sc", "Sc", "Sc", "Sc", "Sc", "Sc", "Sc", "Sc", "Sc", "Sc", "N", "N", "N", "N", "N", "N", "N", "N", "N", "N", "N", "N", "Sc", "Sc", "Sc", "Sc", "Sc", "Sc", "Sc", "Sc", "Sc", "Sc", "Sc", "Sc", "N", "N", "N", "N", "N", "N", "N", "N", "N", "N", "N", "N", "Bi", "Bi", "Bi", "Bi", "Bi", "Bi", "Bi", "Bi", "Bi", "Bi", "Bi", "Bi", "Bi", "Bi", "Bi", "Bi", "Bi", "Bi", "Bi", "Bi", "Bi", "Bi", "Bi", "Bi", "Bi", "Bi", "Bi", "Bi", "Bi", "Bi", "Bi", "Bi", "Bi", "Bi", "Bi", "Bi", "Bi", "Bi", "Bi", "Bi", "Bi", "Bi"], "positions_angstrom": [[-14.284, 17.459, 5.506], [-17.459, 17.459, 5.506], [-11.11, 14.284, 5.506], [-14.284, 14.284, 5.506], [-7.936, 11.11, 5.506], [-11.11, 11.11, 5.506], [-4.761, 7.936, 5.506], [-7.936, 7.936, 5.506], [-1.587, 4.761, 5.506], [-4.761, 4.761, 5.506], [1.587, 1.587, 5.506], [-1.587, 1.587, 5.506], [-15.872, 15.872, 5.5], [-15.872, 19.046, 5.5], [-12.698, 12.698, 5.5], [-12.698, 15.872, 5.5], [-9.523, 9.523, 5.5], [-9.523, 12.698, 5.5], [-6.349, 6.349, 5.5], [-6.349, 9.523, 5.5], [-3.174, 3.175, 5.5], [-3.174, 6.349, 5.5], [-0.0, 0.0, 5.5], [-0.0, 3.175, 5.5], [-15.872, 15.872, 7.69], [-15.872, 19.046, 7.69], [-12.697, 12.697, 7.69], [-12.697, 15.872, 7.69], [-9.523, 9.523, 7.69], [-9.523, 12.697, 7.69], [-6.349, 6.349, 7.69], [-6.349, 9.523, 7.69], [-3.174, 3.174, 7.69], [-3.174, 6.349, 7.69], [0.0, 0.0, 7.69], [0.0, 3.174, 7.69], [-14.284, 17.459, 7.69], [-17.459, 17.459, 7.69], [-11.11, 14.285, 7.69], [-14.284, 14.285, 7.69], [-7.936, 11.11, 7.69], [-11.11, 11.11, 7.69], [-4.762, 7.936, 7.69], [-7.936, 7.936, 7.69], [-1.587, 4.762, 7.69], [-4.762, 4.762, 7.69], [1.587, 1.587, 7.69], [-1.587, 1.587, 7.69], [-14.288, 17.463, 9.943], [-17.458, 17.459, 9.943], [-11.109, 14.284, 9.938], [-14.289, 14.289, 9.942], [-7.934, 11.109, 9.945], [-11.106, 11.107, 9.947], [-4.764, 7.938, 9.941], [-7.939, 7.938, 9.945], [-1.586, 4.761, 9.945], [-4.761, 4.761, 9.941], [1.588, 1.586, 9.945], [-1.586, 1.586, 9.942], [-15.872, 15.871, 9.95], [-15.874, 19.045, 9.947], [-12.696, 12.697, 9.953], [-12.698, 15.873, 9.953], [-9.523, 9.525, 9.948], [-9.524, 12.698, 9.958], [-6.351, 6.348, 9.952], [-6.348, 9.524, 9.954], [-3.174, 3.176, 9.956], [-3.174, 6.346, 9.951], [-0.0, 0.001, 9.957], [0.002, 3.177, 9.95], [-15.877, 15.877, 12.147], [-15.869, 19.047, 12.146], [-12.701, 12.7, 12.13], [-12.706, 15.878, 12.13], [-9.521, 9.52, 12.152], [-9.513, 12.689, 12.145], [-6.35, 6.35, 12.132], [-6.353, 9.526, 12.146], [-3.173, 3.172, 12.141], [-3.175, 6.352, 12.138], [0.004, -0.003, 12.14], [-0.0, 3.171, 12.142], [-14.29, 17.456, 12.128], [-17.468, 17.449, 12.126], [-11.118, 14.298, 12.13], [-14.273, 14.282, 12.125], [-7.933, 11.115, 12.13], [-11.116, 11.116, 12.136], [-4.764, 7.918, 12.124], [-7.933, 7.937, 12.13], [-1.579, 4.768, 12.133], [-4.779, 4.761, 12.127], [1.584, 1.591, 12.131], [-1.574, 1.603, 12.129], [-13.512, 22.053, 15.334], [-12.267, 17.998, 15.319], [-7.623, 17.029, 15.197], [-6.284, 12.977, 15.395], [-1.816, 12.138, 15.3], [-0.41, 7.945, 15.244], [-18.126, 22.969, 15.297], [-16.079, 21.375, 16.917], [-11.569, 20.427, 17.01], [-10.192, 16.348, 16.824], [-5.656, 15.467, 16.979], [-4.29, 11.366, 17.011], [0.204, 10.455, 16.845], [-17.47, 25.416, 16.956], [-15.329, 23.891, 19.464], [-13.968, 19.81, 19.464], [-9.434, 18.903, 19.464], [-8.073, 14.822, 19.464], [-3.538, 13.915, 19.464], [-2.178, 9.834, 19.464], [-0.818, 5.752, 19.464], [-13.364, 22.228, 21.077], [-12.003, 18.147, 21.077], [-7.468, 17.24, 21.077], [-6.108, 13.159, 21.077], [-1.573, 12.252, 21.077], [-0.213, 8.171, 21.077], [-17.898, 23.135, 21.077], [-15.933, 21.473, 23.476], [-11.399, 20.566, 23.476], [-10.038, 16.484, 23.476], [-5.503, 15.578, 23.476], [-4.143, 11.496, 23.476], [0.392, 10.589, 23.476], [-17.294, 25.554, 23.476], [-15.329, 23.891, 25.088], [-13.968, 19.81, 25.088], [-9.434, 18.903, 25.088], [-8.073, 14.822, 25.088], [-3.538, 13.915, 25.088], [-2.178, 9.834, 25.088], [-0.818, 5.752, 25.088]]}, "notes_on_the_results": {"warnings": ["With so narrow a gap in HSE06, the slab probably has next to none in r²SCAN, so the barrier means little."]}, "run_times": ["search of a film's placings with PET-MAD (138 atoms): 56 s on 16 vCPUs (Intel Xeon).", "r²SCAN+rVV10 relaxation of a slab, 5 runs (42 to 138 atoms): 77 to 486 s each on 16 vCPUs (AMD EPYC, Intel Xeon).", "r²SCAN+rVV10 relaxation of a joined cell (138 atoms): 494 s on 16 vCPUs (AMD EPYC).", "r²SCAN+rVV10 relaxation of a bare slab, 2 runs (96 atoms): 81 to 119 s each on 16 vCPUs (AMD EPYC).", "r²SCAN+rVV10 relaxation of a bare film in the DFT code, 2 runs (42 atoms): 52 to 81 s each on 16 vCPUs (AMD EPYC).", "r²SCAN+rVV10 single point of a crystal (2 atoms): 5 s on 16 vCPUs (Intel Xeon).", "HSE06 single point of a crystal (2 atoms): 9 s on 16 vCPUs (Intel Xeon).", "r²SCAN+rVV10 single point of a joined cell (138 atoms): 66 s on 16 vCPUs (AMD EPYC)."]}